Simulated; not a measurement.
{"formula": "YPt2Ge2", "space_group": "C2/m", "property": "electric field gradients and quadrupole couplings", "method": {"name": "r²SCAN", "program": "dft", "known_error": "These runs use's own PAW data, which differ from the ground state's."}, "notes": ["The gradients are for atoms at rest. Vzz is the tensor's principal value of largest size. A coupling is the size of eQVzz/h, for the isotope's tabulated quadrupole moment Q (Stone, IAEA, INDC(NDS)-0833, 2021).", "Spin–orbit coupling is left out, which can move the gradients at and beside Pt. In our tests it moved some heavy elements' by next to nothing, and Bi's in Bi₂Se₃ by over half.", "We haven't compared a gradient at Pt with measurement, so the known error doesn't cover it."], "caution": "Some of these results are doubtful; see the notes after them.", "values": {"sites": {"Y": {"Vzz_1e21_V_per_m2": -6.63, "asymmetry": 0.87}, "Pt": {"Vzz_1e21_V_per_m2": 4.33, "asymmetry": 0.04, "Vzz_axis": "at 54° to its shortest bond (to Ge)"}, "Ge": {"Vzz_1e21_V_per_m2": 7.02, "asymmetry": 0.63, "isotope": "73Ge", "quadrupole_coupling_size_MHz": 33.3, "highest_NQR_line_MHz": 5.36}}}, "structure": {"cell": {"a": 5.668, "b": 6.836, "c": 5.466, "beta": 118.47}, "sites": [["Y", "2a", 0, 0, 0], ["Pt", "4h", 0, 0.216, 0.5], ["Ge", "4i", 0.4031, 0, 0.7392]], "relaxed_in": "r²SCAN", "starting_structure": "a calculated one from the Alexandria database"}, "ground_state": {"method": "r²SCAN", "program": "dft", "energy_above_hull_meV_per_atom": 38, "magnetic_order": "none"}, "notes_on_the_results": {"notes": ["By Löwdin's projections in the DFT code, Pt's d orbitals hold 9.00 electrons, and dxy + dx²−y² − (dxz + dyz)/2 − dz² is −0.06, with z along the axis of Vzz. These counts move charge from anions to cations, so they compare only between sites with like neighbours, and to about 0.03 electron. A positive imbalance makes Vzz more positive, but uneven p orbitals, which aren't counted, often outweigh it.", "The gradient at Pt is what is left of large parts that cancel.", "At Y and Ge, a coarser mesh of k-points may change the gradient by up to a quarter, or by 0.04 × 10²¹ V/m² where it is small.", "Where the asymmetry is near 1, Vzz's sign and axis say little.", "The remaining notes are on the crystal's structure and ground state.", "The crystal lies 38 meV per atom above another structure of this formula, one built by analogy with a form of LaPt₂Ge₂, in space group P2_1/c."]}, "run_times": {"this_property": ["r²SCAN single point with electric field gradients (5 atoms, 4,800 k-points): 4.8 min on 4 vCPUs (Intel Xeon).", "r²SCAN single point with electric field gradients on a coarser k-mesh as a check (5 atoms, 2,156 k-points): 36 s on 4 vCPUs (Intel Xeon).", "r²SCAN single point (5 atoms, 1,089 k-points): 48 s on 4 vCPUs (Intel Xeon).", "Together these used 25 vCPU-minutes."]}}